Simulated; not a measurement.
{"formula": "TaFe4Cu", "space_group": "F-43m", "property": "optical response and colour of a metal", "method": {"name": "r²SCAN", "program": "dft", "known_error": "In our tests on 21 metals, its reflectance near 633 nm missed the measured one by 4 percentage points in the median, but by 19 to 28 in copper, TiN and AuAl₂, and in an earlier test by 38 in VN."}, "notes": ["The spectrum is that of independent particles, without local fields or spin–orbit coupling. The free electrons' damping isn't calculated, but taken as 0.1 eV. The transitions between bands are smeared by 0.1 eV, and their lifetimes, which would smooth peaks and dips, are left out.", "A reflectance is a flat surface's at normal incidence, and the colour is that of its mirror reflection in daylight. They and ε are means over polarisations. The film is free-standing and has that mean ε, and the sunlight is AM1.5G. The sphere is far smaller than the wavelength, and a value for a range is a mean over photon energy. The dip is the lowest clear local minimum from 390 to 750 nm, and its place is only rough.", "These are the figures of the magnetic order that is given, and can change much with that order. The plasma energy and colour can be far off if the moments are false.", "The lowest plasmon is taken as the first energy at which ε₁ rises through zero with an ε₂ under 2, or under 5 if that zero is sharp. The strongest peak of energy loss can lie far higher. Over 8 eV ε₁ often grazes zero, so the plasmon can be many eV wide, and another zero could have counted. Its energy hasn't been tested against measurement.", "The remaining notes are on the crystal's structure and ground state.", "r²SCAN puts the magnetic metals Cr, Fe and Co too low in energy beside many of their compounds, so one that has been made can seem unstable, most of all where that element is among its competing phases.", "The magnetic orders were compared without spin–orbit coupling, which is strong on Ta, and can change which is lowest.", "r²SCAN can give a metal moments that are too large, or that the real one lacks, and can choose the wrong order."], "structure": {"cell": {"a": 6.699}, "sites": [["Ta", "4a", 0, 0, 0], ["Fe", "16e", 0.6248, 0.6248, 0.6248], ["Cu", "4c", 0.25, 0.25, 0.25]], "relaxed_in": "r²SCAN", "starting_structure": "a calculated one from the Alexandria database"}, "values": {"unscreened_plasma_energy_of_free_electrons_eV": 3.59, "lowest_plasmon_eV": 16.54, "interband_onset_eV": null, "reflectance_percent": {"450 nm": 51, "550 nm": 62, "633 nm": 58, "650 nm": 58}, "permittivity_at_633_nm": {"ε1": 0.2, "ε2": 27}, "dip_in_reflectance": {"wavelength_nm": 420, "reflectance_percent": 49}, "interband_ε2": {"0.5 eV": 57, "0.75 eV": 75, "1 eV": 47, "1.25 eV": 45, "1.5 eV": 37, "2 eV": 28, "3 eV": 16, "5 eV": 11}, "colour_CIELAB": {"L*": 82, "a*": -3, "b*": 8, "C*": 9}, "sunlight_absorbed_by_an_opaque_piece_percent": 38, "daylight_through_a_10_nm_film_percent": 18, "absorption_of_a_small_sphere_in_water_um2_per_um3": {"400 to 700 nm": 13, "700 to 1350 nm": 3.8}, "mean_interband_ε2_from_800_to_2500_nm": 53}, "ground_state": {"method": "r²SCAN", "program": "dft", "energy_above_hull_meV_per_atom": 128, "magnetic_order": "ferrimagnetic"}, "notes_on_the_results": {"notes": ["The mean ε₁ first rises through zero at 0.43 eV, but with an ε₂ of 65 that is too damped to count as a plasmon. The lowest zero that is sharp, or has little loss, is the plasmon at 16.54 eV.", "Up to 8 eV, the mean ε₂ of the transitions between bands has a local peak of 82 at 0.7 eV. It is already over 1 at 0.3 eV, the lowest energy that is looked at, so no onset is given. A clear window, in which it stays under 1 just above the plasmon, is looked for only where the plasmon lies under 5 eV.", "The absorption of a small sphere of it in water has no strong, clear peak between 0.5 and 5 eV, but rises to 51 μm² per μm³ by 5 eV. The sphere's plasmon needs ε₁ near −3.5 and a small ε₂."]}, "run_times": {"this_property": ["r²SCAN single point with independent-particle optics (6 atoms, 11×11×11 k-mesh, 103 bands, k·p interpolation between the k-points, spin-polarised): 88 s on 4 vCPUs (AMD EPYC)."]}}